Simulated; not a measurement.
{"formula": "Y3ZnAl3Ge2", "space_group": "P-62m", "property": "Bader charges", "method": {"name": "r²SCAN, with Bader's analysis of the density", "program": "our DFT code", "known_error": "In our tests on over 100 crystals, our DFT code's and VASP's mean charges of an element differed by 0.01 e in the median, and by about 0.3 e at most, in perchlorates, where our DFT code's match a calculation with all the electrons."}, "notes": ["A Bader charge is not an oxidation state: in a salt it's usually smaller, and in an alloy it also counts how the atoms share the space.", "Our own script averages the atoms' charges, and gives any maximum of the density on a bond between two like atoms of a non-metal or metalloid to those atoms.", "Electrons between the atoms, as in an electride, count as an atom's unless the density has a maximum there."], "values": {"mean_charges_e": {"Y": 1.54, "Zn": -1.43, "Al": 0.37, "Ge": -2.16}, "mean_basin_volumes_Å3": {"Y": 16.1, "Zn": 21.9, "Al": 16.5, "Ge": 30.0}}, "structure": {"cell": {"a": 7.063, "c": 4.161}, "sites": [["Y", "3f", 0.4013, 0, 0], ["Zn", "1a", 0, 0, 0], ["Al", "3g", 0.762, 0, 0.5], ["Ge", "2d", "1/3", "2/3", 0.5]], "relaxed_in": "r²SCAN", "starting_structure": "a calculated one from the Alexandria database"}, "ground_state": {"method": "r²SCAN", "program": "our DFT code", "energy_above_hull_meV_per_atom": 7, "magnetic_order": "none"}, "run_times": {"this_property": ["Our DFT code, r²SCAN single point with Bader charges (9 atoms, 588 k-points): 26 s on 4 vCPUs (AMD EPYC)."]}}